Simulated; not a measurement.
{"formula": "Ba3ZnON2", "space_group": "P4/mmm", "property": "point defect", "of": {"defect": "F on O's site"}, "method": {"name": "HSE06 supercell at one k-point, with the atoms held where r²SCAN left them after a search in PBEsol, and corrected for its size", "program": "VASP 6.6.1, with our DFT code for the band gap and the permittivities, and pydefect 0.10.1 for the correction"}, "notes": ["Charges from +1 to −1 were calculated, in a supercell of 56 atoms whose images lie 11.6 Å apart. There, at one mean-value k-point, away from Γ, VASP relaxed ten defect structures with PBEsol, and then, with r²SCAN, the best at each charge that the defect held. A relaxation stops, often at its first step in the second functional, once it is predicted to gain under 4 meV more in the first or 8 meV in the second, and that gain is counted. One that runs out of steps may have up to 50 meV left. The size correction (after Kumagai and Oba) uses a static permittivity of 53 to 56 by axis.", "Only the nearest neighbours are listed, so longer bonds may be left out.", "A shallow level's depth isn't the hybrid's own, since the model takes its mass and permittivity from the study in r²SCAN."], "caution": "Some of these results are doubtful; see the notes after them.", "structure": {"cell": {"a": 4.107, "c": 9.167}, "sites": [["Ba", "1a", 0, 0, 0], ["Ba", "2h", 0.5, 0.5, 0.2818], ["Zn", "1b", 0, 0, 0.5], ["O", "1c", 0.5, 0.5, 0], ["N", "2g", 0, 0, 0.3011]], "relaxed_in": "r²SCAN", "starting_structure": "a calculated one from the Materials Project"}, "values": {"host_band_gap_eV": 1.29, "stable_charges": [1, 0], "further_charges_may_be_stable": true, "transition_levels": [{"charges": "+1/0", "above_valence_band_eV": 1.29, "below_conduction_band_eV": 0.0, "kind": "shallow donor"}]}, "ground_state": {"method": "r²SCAN", "program": "our DFT code", "energy_above_hull_meV_per_atom": 9, "magnetic_order": "none"}, "notes_on_the_results": {"notes": ["VASP then ran HSE06 on two of the defect's structures and on the perfect cell, with the atoms held. Those are the states that were stable in r²SCAN or might become so, and the hybrid hasn't tested any other charge. The valence-band top is the perfect cell's highest level, moved by r²SCAN's step from its k-point to the true top, and the gap of 1.3 eV is HSE06's by our DFT code.", "As the Fermi level rises through the gap, the defect's charge goes from +1 to 0. (+1/0) is shallow: no deeper state of its electron was found, and a hydrogen-like model with a calculated band mass of 0.57 free-electron masses binds it by under 0.01 eV. No negative state was found to be stable in the gap.", "Counting from the valence-band top, the study from r²SCAN's energies, in the same gap, has (+1/0) shallow, under 0.01 eV from the conduction-band bottom by a hydrogen-like model.", "At a charge of +1, it has 6 Ba at 2.66 to 3.02 Å, where O had 6 Ba at 2.58 to 2.90 Å.", "In HSE06 some of the charge is in a band at a charge of 0, so that state is left out.", "At a charge of −1 the extra electrons spread widely from each of the search's usual starting structures that settled in PBEsol, whose conduction band lies too low. So four distorted starting structures were relaxed again at a k-point where that band lies 0.27 eV higher. None gave a settled structure with those electrons localised in the gap. A DX centre isn't ruled out.", "These further numbers aren't settled. A state at a charge of 0 isn't counted, since some of the charge is in a band. If it is counted, then by HSE06's own states, at +1 and 0, (+1/0) lies 0.13 eV inside the conduction band. The energy of so spread an electron depends on the cell. At its one k-point, the perfect crystal's lowest empty level lies 0.33 eV above the conduction-band bottom, and the electron gains up to 0.11 eV by exchange with itself.", "The remaining notes are on the crystal's structure and ground state.", "At its size, the gap in r²SCAN is typically 20 to 40% too narrow, by our tests, and can be under half the real one."], "on_the_method": {"known_error": "Twenty donors' levels were 0.13 eV from measured ones on average, but the eight deeper than 0.1 eV were 0.3 off and the worst 1.2."}}, "run_times": {"this_property": ["Our DFT code, r²SCAN single point (7 atoms, 64 k-points): 7 s on 4 vCPUs (Intel Xeon).", "Our DFT code, HSE06 single point with band energies (7 atoms, 147 k-points, bands at 2 k-points): 57 s on 16 vCPUs (Intel Xeon).", "Our DFT code, r²SCAN single point with band energies (7 atoms, 128 k-points, bands at 4 k-points): 9 s on 4 vCPUs (Intel Xeon).", "Our DFT code, r²SCAN DFPT Γ-point phonons, permittivity and Born charges with their ground state (7 atoms, 256 k-points, further k-points of its own for the field's response): 50 s on 16 vCPUs (AMD EPYC).", "Our DFT code, r²SCAN DFPT Γ-point phonons with their ground state (7 atoms, 968 k-points): 51 s on 16 vCPUs (AMD EPYC).", "pydefect, finite-size charge corrections, 10 runs: 2 to 3 s each on 4 vCPUs, summing to 21 s.", "Its runs, timed or not, include those on the perfect crystal, and the semilocal search for the defect's structures."]}}